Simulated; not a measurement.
{"formula": "LaWN3", "space_group": "C2/c", "property": "effective masses", "method": {"name": "r²SCAN without spin–orbit coupling or phonons, as the bare bands' conductivity masses, averaged over each edge's carriers at 300 K", "program": "The DFT code and BoltzTraP2 26.3.1", "known_error": "In our tests against HSE06 with spin–orbit coupling, r²SCAN's mean masses were 8% off for the electrons of 12 semiconductors and 13% off for the holes of nine, which were mostly too light."}, "notes": ["A carrier's mass is the harmonic mean over directions.", "The distance to the next band is the least at one k-point, among the states within 0.1 eV of the edge.", "Spin–orbit coupling on its heavy atoms can change the masses markedly.", "Coordinates of k are in the reciprocal axes of the conventional cell.", "The remaining notes are on the crystal's structure and ground state.", "The gap in r²SCAN is typically 20 to 30% too narrow, by our tests."], "caution": "The crystal's structure or ground state is in some doubt; see the notes after the results.", "values": {"electron_mass_mₑ": 2.4, "electron_masses_by_direction_mₑ": {"at 5° from c": 1.2, "along b": 3.8, "at 5° from the normal to the bc plane": 4.7}, "electron_density_of_states_mass_mₑ": 3.8, "effective_density_of_conduction_states_at_300_K_per_cm3": 1.8e+20, "conduction_bottom_at": "near k = (0.82, 0, −0.13)", "distance_to_the_next_conduction_band_eV": 0.09, "hole_mass_mₑ": 2.7, "hole_masses_by_direction_mₑ": {"at 11° from the normal to the bc plane": 1.6, "at 11° from c": 3.1, "along b": 6.1}, "hole_density_of_states_mass_mₑ": 6.4, "effective_density_of_valence_states_at_300_K_per_cm3": 4.1e+20, "valence_top_at": "zone-boundary point k = (0.5, 0.5, 0)", "distance_to_the_next_valence_band_eV": 0.01}, "structure": {"cell": {"a": 10.86, "b": 10.145, "c": 6.332, "beta": 108.14}, "sites": [["La", "4e", 0, 0.0938, 0.25], ["La", "4e", 0, 0.69, 0.25], ["W", "8f", 0.2087, 0.4114, 0.2516], ["N", "8f", 0.1152, 0.1111, 0.6553], ["N", "8f", 0.1323, 0.2587, 0.1458], ["N", "8f", 0.1518, 0.4799, 0.4934]], "relaxed_in": "r²SCAN", "starting_structure": "a calculated one from the Alexandria database"}, "ground_state": {"method": "r²SCAN", "program": "dft", "energy_above_hull_meV_per_atom": 34, "magnetic_order": "none"}, "notes_on_the_results": {"notes": ["The remaining notes are on the crystal's structure and ground state.", "The crystal lies 34 meV per atom above another structure of this formula, one from the Materials Project in space group R3c."]}, "run_times": {"this_property": ["r²SCAN single point with band energies, 5 runs (20 atoms, 36 k-points): from 16 s (bands at 51 k-points) to 45 s (bands at 285 k-points) on 16 vCPUs (Intel Xeon), summing to 2.6 min.", "r²SCAN single point with band energies (20 atoms, 36 k-points, bands at 1 k-point): 49 s on 4 vCPUs (Intel Xeon).", "BoltzTraP2, band interpolation and Boltzmann transport (20 atoms, 10 bands, 564 irreducible k-points): 7 s on 4 vCPUs (Intel Xeon).", "Together these used 46 vCPU-minutes."]}}